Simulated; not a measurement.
{"formula": "La2Zr2O5S2", "space_group": "I4/mmm", "property": "electric field gradients and quadrupole couplings", "method": {"name": "r²SCAN", "program": "dft", "known_error": "In our tests on 74 crystals, 83 quadrupole couplings of various elements lay typically 10% from the measured ones, and within 25% four times in five, though small ones can be far off."}, "notes": ["The gradients are for atoms at rest. Vzz is the tensor's principal value of largest size. A coupling is the size of eQVzz/h, for the isotope's tabulated quadrupole moment Q (Stone, IAEA, INDC(NDS)-0833, 2021). A site's number counts its element's sites in the structure's order.", "The remaining notes are on the crystal's structure and ground state.", "The gap in r²SCAN is typically 20 to 30% too narrow, by our tests."], "structure": {"cell": {"a": 4.043, "c": 24.228}, "sites": [["La", "4e", 0, 0, 0.3293], ["Zr", "4e", 0, 0, 0.0806], ["O", "2a", 0, 0, 0], ["O", "8g", 0, 0.5, 0.1031], ["S", "4e", 0, 0, 0.2044]], "relaxed_in": "r²SCAN", "starting_structure": "a calculated one from the Alexandria database"}, "values": {"sites": {"La": {"Vzz_1e21_V_per_m2": 2.49, "asymmetry": 0.0, "Vzz_axis": "along c", "isotope": "139La", "quadrupole_coupling_size_MHz": 12.4, "highest_NQR_line_MHz": 2.66}, "Zr": {"Vzz_1e21_V_per_m2": 4.65, "asymmetry": 0.0, "isotope": "91Zr", "quadrupole_coupling_size_MHz": 19.8, "highest_NQR_line_MHz": 5.93}, "O1": {"Vzz_1e21_V_per_m2": 0.073, "asymmetry": 0.0, "isotope": "17O", "quadrupole_coupling_size_MHz": 0.045, "highest_NQR_line_MHz": 0.014}, "O2": {"Vzz_1e21_V_per_m2": 0.99, "asymmetry": 0.19, "isotope": "17O", "quadrupole_coupling_size_MHz": 0.615, "highest_NQR_line_MHz": 0.183}, "S": {"Vzz_1e21_V_per_m2": 0.45, "asymmetry": 0.0, "isotope": "33S", "quadrupole_coupling_size_MHz": 0.758, "highest_NQR_line_MHz": 0.379}}}, "ground_state": {"method": "r²SCAN", "program": "dft", "energy_above_hull_meV_per_atom": 0, "magnetic_order": "none"}, "run_times": {"this_property": ["r²SCAN single point with electric field gradients (11 atoms, 243 k-points): 11 s on 4 vCPUs (AMD EPYC)."]}}